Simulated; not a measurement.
{"formula": "Pd4Cu3In2", "space_group": "C2/m", "property": "orbital make-up of the electronic states", "method": {"name": "r²SCAN, with Löwdin's projections of the states", "program": "our DFT code", "known_error": "In our tests on 61 crystals, our DFT code and VASP agreed within 0.05 eV on a centre and 1 point on a share nine times in ten, but another choice of orbitals often changes a share by 10 to 60% of itself, and typically moves a centre by 0.1 eV, or by 0.3 for an early metal's d and 0.7 for a metal's p."}, "notes": ["Our DFT code projects the states on free atoms' orbitals, made orthogonal by Löwdin's method, and our own script averages over energy, so counts and shares are approximate.", "A shell's centre is the mean energy of the middle 80% of its filled states, over all its element's atoms, and its marks are the means around their 10% and 90% points. Its count includes its share of the bonds, so a formally empty shell has one too.", "Energies are from the Fermi level, and states are counted down to −12 eV, or −17 for In 5s and In 5p. A shell may have gaps between its marks, so its centre is a mean and needn't be a level. Weight in a distant band can pull a mark far out, and the centre too.", "Densities of states are of both spins, and are converged to about 5%, except beside narrow peaks and in dips. Those at the Fermi level are averaged over about 0.1 eV, so beside a steep edge they take in its tail.", "The rest of the states lies in shells that aren't named, such as most elements' outer s, or in no orbital, as between the atoms. Most metals' empty p shells aren't projected on, so their neighbours' counts and shares take in part of that weight.", "These states are calculated without spin–orbit coupling, which would split In 5p."], "structure": {"cell": {"a": 8.239, "b": 4.068, "c": 8.202, "beta": 102.37}, "sites": [["Pd", "4i", 0.0139, 0, 0.3361], ["Pd", "4i", 0.3386, 0, 0.1094], ["Cu", "2a", 0, 0, 0], ["Cu", "4i", 0.3457, 0, 0.4497], ["In", "4i", 0.3215, 0, 0.7714]], "relaxed_in": "r²SCAN", "starting_structure": "a calculated one from the Alexandria database"}, "values": {"filled_shells": {"Pd 4d": {"electrons_per_atom": 9.4, "centre_eV": -2.98, "lower_mark_eV": -4.7, "upper_mark_eV": -1.4}, "Cu 3d": {"electrons_per_atom": 9.8, "centre_eV": -2.56, "lower_mark_eV": -3.9, "upper_mark_eV": -1.5}, "In 5s": {"electrons_per_atom": 1.2, "centre_eV": -6.37, "lower_mark_eV": -8.3, "upper_mark_eV": -1.4}, "In 5p": {"electrons_per_atom": 2.2, "centre_eV": -3.71, "lower_mark_eV": -6.1, "upper_mark_eV": -0.6}}, "states_at_the_fermi_level_per_eV_per_atom": 0.32, "mean_states_per_eV_per_atom_in_ranges_from_the_fermi_level": {"−1.5 to 0 eV": 0.68, "−0.3 to 0 eV": 0.39, "0 to 0.3 eV": 0.29, "0 to 1.5 eV": 0.28}, "shares_at_the_fermi_level_percent": {"Pd 4d": 31, "In 5p": 27, "Cu 3d": 12, "In 5s": 7, "the rest": 23}, "states_at_the_fermi_level_per_eV_per_atom_of_its_element": {"Pd 4d": 0.22, "Cu 3d": 0.11, "In 5s": 0.1, "In 5p": 0.39}}, "ground_state": {"method": "r²SCAN", "program": "our DFT code", "energy_above_hull_meV_per_atom": 56, "magnetic_order": "none"}, "notes_on_the_results": {"notes": ["Within 1.5 eV of the Fermi level the density of states, per eV and atom and averaged over about 0.1 eV, is highest (2.05) at the lower end of that range. Within 1.5 eV of the Fermi level it is lowest (0.23) at +0.80 eV."]}, "run_times": {"this_property": ["Our DFT code, r²SCAN single point with density of states (9 atoms, 500 k-points, 2,592-point k-mesh for the density of states): 41 s on 16 vCPUs (AMD EPYC)."]}}